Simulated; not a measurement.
{"material": "amorphous Al₆₅Si₃₅ oxynitride with 43% N", "family": "silicate glasses and oxynitrides", "design": {"base": "Si", "second": "Al", "second_percent": 65, "third": null, "third_percent": 0, "fourth": null, "fourth_percent": 0, "nitrogen": 43}, "nominal_atomic_percent": {"Al": 27.33, "N": 24.92, "O": 33.04, "Si": 14.71}, "method": "One cell of this glass, which learned potentials quenched from the melt and DFT then relaxed. One cell's values scatter about the glass's. Springs kept the hot anions from pairing. So fast a quench leaves more disorder than a real glass has, and the composition may really crystallise or unmix. VASP then calculated the cells in r²SCAN+rVV10 at one k-point, without spin. A cell counts as relaxed if no force is over 0.15 eV/Å. A learned potential proposes how the ions follow a strain or a field, and directions in which it slides are pinned. That can leave one cell's modulus a fifth too high. The moduli are Voigt's averages, an upper bound. Neighbours are counted within 1.32 times the cation's usual distance to its three nearest anions, and their means are over the cations. The mean bond length averages each kind of bond's median. The formation energy is from the elements' crystals and molecules, whose runs had their own cutoff and k-meshes, with no correction. The electrons' responses are plain r²SCAN's. The spectrum is of independent electrons on a finer mesh, with the empty bands raised by HSE06's shift. Tauc's line is fitted where α is 30,000 to 200,000 per cm, and no gap is given where it ends well below the cells' lowest transitions. The index is at 633 nm, from ε∞ in a finite field, with that spectrum's dispersion.", "check_against_measurements": {"summary": "Against measurements on dense films and bulk glasses of oxides and oxynitrides, this method's mean error, and its root-mean-square error in a change, were: density 1% low and 5% (45 cases); Young's modulus 18% low and 21% (29 cases); index 1% high and 3% (34 cases); dielectric constant κ 3% low and 37% (76 cases); Tauc gap 13% low and 23% (31 cases, and 1 with no value). Over amorphous materials of all sorts, they were 1% high and 2% for 50 bond lengths, and 1% high and 13% for 53 coordination numbers. No formation energy or thermal conductivity was compared.", "properties": {"density": {"bar": "met", "least_change_taken_as_resolved": "12%"}, "Young's modulus": {"bar": "missed, with an error in a change of 21% (23% among films), against a bar of 11% and 64% for predicting no change", "least_change_taken_as_resolved": "26%"}, "refractive index": {"bar": "missed, with an error in a change of 4.1% among films, against a bar of 3.5% and 19% for predicting no change", "least_change_taken_as_resolved": "7%"}, "dielectric constant κ": {"bar": "missed, with an error in a change of 37% (45% among films), against a bar of 15% and 90% for predicting no change", "least_change_taken_as_resolved": "57%"}, "Tauc gap": {"bar": "missed, with an error in a change of 23%, against a bar of 9% and 39% for predicting no change", "least_change_taken_as_resolved": "26%"}, "mean bond length": {"bar": "missed, with an error in a change of 2.7% among films, against a bar of 2% and 22% for predicting no change", "least_change_taken_as_resolved": "4%"}, "mean coordination number": {"bar": "missed, with an error in a change of 13% (15% among films), against a bar of 10% and 69% for predicting no change", "least_change_taken_as_resolved": "17%"}}}, "atoms_in_the_cell": {"Al": 27, "N": 25, "O": 33, "Si": 15}, "density_g_per_cm3": 3.04, "youngs_modulus_gpa": 188.355, "mean_coordination": 4.31, "mean_bond_length_angstrom": 1.799, "formation_energy_ev_per_atom": -2.251, "bulk_modulus_gpa": 134.025, "shear_modulus_gpa": 74.403, "failures": [], "structure_from_the_learned_potential": {"cubic_cell_side_angstrom": 10.365, "positions_angstrom": {"Al": [[1.971, 4.157, 3.272], [9.373, 2.557, 3.546], [1.362, 2.24, 1.513], [8.802, 9.578, 7.477], [1.81, 4.479, 7.263], [8.443, 5.76, 2.908], [5.853, 0.712, 7.817], [0.299, 6.257, 5.242], [1.798, 9.284, 1.468], [3.694, 7.149, 0.493], [4.086, 9.151, 6.571], [2.819, 2.392, 8.538], [10.256, 1.081, 9.023], [4.46, 2.386, 2.144], [7.659, 10.349, 3.536], [3.625, 2.545, 5.613], [2.961, 10.273, 9.151], [8.001, 1.711, 5.956], [2.645, 0.148, 3.816], [9.209, 3.978, 7.322], [6.676, 7.4, 0.801], [0.623, 1.585, 6.382], [6.678, 3.516, 4.096], [4.125, 5.265, 8.411], [2.386, 7.483, 4.219], [9.757, 6.708, 8.049], [5.235, 7.871, 4.573]], "N": [[5.086, 0.796, 1.283], [2.097, 6.06, 0.949], [8.826, 1.022, 2.645], [8.737, 7.834, 6.889], [1.384, 0.565, 2.313], [4.002, 6.592, 4.161], [6.843, 1.585, 4.467], [1.309, 5.764, 3.719], [6.609, 7.045, 9.335], [5.637, 4.517, 5.221], [5.842, 4.821, 8.059], [3.995, 1.495, 4.012], [2.17, 2.626, 6.778], [3.894, 7.055, 8.887], [1.132, 7.888, 5.534], [0.092, 10.34, 7.219], [2.541, 8.788, 10.224], [4.548, 5.458, 0.61], [2.568, 9.224, 7.578], [0.182, 5.113, 6.7], [7.702, 3.382, 6.511], [2.806, 3.362, 1.659], [4.19, 1.238, 8.939], [5.833, 9.627, 3.519], [2.739, 4.175, 9.115]], "O": [[6.831, 7.293, 4.715], [5.319, 9.368, 8.4], [9.996, 2.468, 7.921], [9.648, 1.998, 5.229], [3.546, 8.99, 4.845], [8.296, 4.015, 3.475], [3.168, 3.951, 4.546], [5.102, 8.219, 1.184], [7.176, 4.539, 0.059], [1.183, 6.905, 8.342], [10.237, 9.408, 1.017], [3.369, 9.49, 2.444], [1.69, 1.169, 9.291], [6.894, 6.029, 1.965], [3.39, 5.243, 6.675], [7.79, 8.719, 1.04], [9.436, 7.532, 9.61], [7.539, 0.383, 7.008], [9.09, 6.574, 4.436], [5.067, 2.536, 6.757], [0.567, 3.105, 2.919], [8.505, 9.281, 4.607], [8.975, 10.084, 9.294], [10.282, 1.681, 0.509], [1.638, 0.286, 5.301], [8.604, 5.271, 8.435], [5.138, 7.705, 6.638], [9.754, 6.184, 1.831], [5.104, 0.159, 6.117], [1.436, 7.982, 2.619], [5.155, 3.075, 0.399], [5.738, 3.663, 2.566], [6.69, 1.394, 9.252]], "Si": [[4.126, 5.245, 5.102], [5.409, 0.655, 4.55], [5.902, 4.546, 1.102], [0.946, 6.439, 2.16], [1.224, 9.354, 6.357], [10.092, 0.526, 1.747], [5.383, 1.577, 10.146], [2.367, 7.876, 8.712], [6.115, 3.852, 6.717], [7.078, 5.415, 9.049], [5.426, 7.743, 8.315], [9.031, 8.826, 0.012], [8.254, 7.798, 5.255], [2.994, 4.67, 0.477], [4.935, 9.665, 2.019]]}}, "structure_relaxed_by_dft": {"cubic_cell_side_angstrom": 10.346, "positions_angstrom": {"Al": [[1.966, 4.162, 3.256], [9.359, 2.559, 3.528], [1.355, 2.247, 1.505], [8.774, 9.555, 7.464], [1.799, 4.477, 7.253], [8.416, 5.746, 2.911], [5.836, 0.737, 7.786], [0.293, 6.252, 5.236], [1.794, 9.271, 1.467], [3.685, 7.14, 0.498], [4.089, 9.139, 6.573], [2.812, 2.384, 8.524], [10.233, 1.076, 9.004], [4.456, 2.38, 2.139], [7.655, 10.323, 3.517], [3.635, 2.55, 5.607], [2.962, 10.246, 9.144], [7.998, 1.698, 5.934], [2.641, 0.149, 3.813], [9.19, 3.967, 7.309], [6.663, 7.383, 0.816], [0.623, 1.586, 6.372], [6.667, 3.503, 4.092], [4.116, 5.257, 8.389], [2.375, 7.468, 4.209], [9.736, 6.686, 8.029], [5.209, 7.858, 4.571]], "N": [[5.094, 0.795, 1.285], [2.091, 6.043, 0.96], [8.806, 1.028, 2.628], [8.71, 7.813, 6.878], [1.379, 0.575, 2.313], [3.989, 6.573, 4.128], [6.838, 1.577, 4.443], [1.295, 5.763, 3.715], [6.605, 7.039, 9.329], [5.609, 4.481, 5.22], [5.834, 4.816, 8.054], [3.996, 1.505, 3.996], [2.173, 2.626, 6.769], [3.894, 7.042, 8.871], [1.123, 7.881, 5.515], [0.083, 10.318, 7.204], [2.545, 8.759, 10.212], [4.539, 5.452, 0.624], [2.557, 9.205, 7.566], [0.172, 5.105, 6.684], [7.691, 3.371, 6.491], [2.808, 3.353, 1.661], [4.186, 1.233, 8.932], [5.823, 9.601, 3.518], [2.733, 4.171, 9.098]], "O": [[6.807, 7.277, 4.698], [5.297, 9.355, 8.355], [9.983, 2.469, 7.906], [9.641, 2.0, 5.21], [3.545, 8.97, 4.845], [8.278, 4.006, 3.466], [3.147, 3.945, 4.537], [5.093, 8.205, 1.178], [7.176, 4.528, 0.076], [1.184, 6.879, 8.323], [10.229, 9.391, 1.009], [3.364, 9.489, 2.437], [1.686, 1.15, 9.261], [6.867, 6.012, 1.977], [3.38, 5.241, 6.662], [7.782, 8.699, 1.06], [9.431, 7.516, 9.59], [7.519, 0.381, 6.985], [9.063, 6.545, 4.434], [5.075, 2.511, 6.772], [0.563, 3.115, 2.9], [8.499, 9.253, 4.584], [8.952, 10.063, 9.279], [10.267, 1.685, 0.497], [1.637, 0.296, 5.293], [8.592, 5.255, 8.424], [5.124, 7.677, 6.618], [9.717, 6.183, 1.827], [5.087, 0.167, 6.1], [1.428, 7.976, 2.613], [5.146, 3.075, 0.399], [5.727, 3.651, 2.569], [6.689, 1.398, 9.229]], "Si": [[4.115, 5.236, 5.082], [5.401, 0.654, 4.535], [5.892, 4.54, 1.112], [0.93, 6.434, 2.156], [1.216, 9.338, 6.345], [10.07, 0.53, 1.735], [5.385, 1.577, 10.129], [2.367, 7.854, 8.693], [6.111, 3.841, 6.719], [7.072, 5.407, 9.045], [5.426, 7.727, 8.299], [9.014, 8.806, 0.015], [8.232, 7.777, 5.244], [2.992, 4.66, 0.481], [4.933, 9.646, 2.018]]}}, "run_times": ["melt and quench on the learned potential PET-MAD-S 1.6 (with VASP's single points, to correct its pressure), 6 runs (100 to 102 atoms): 5,407 to 6,507 s each on 4 vCPUs (AMD EPYC).", "r²SCAN+rVV10 relaxation in VASP, 6 runs (100 to 102 atoms): 181 to 399 s each on 16 vCPUs (AMD EPYC, Intel Xeon).", "r²SCAN response to a field in VASP, 4 runs (100 to 102 atoms): 457 to 1,003 s each on 16 vCPUs (AMD EPYC).", "r²SCAN+rVV10 force constants in VASP, 4 runs (100 to 102 atoms): 501 to 698 s each on 16 vCPUs (AMD EPYC).", "r²SCAN+rVV10 elastic constants in VASP, 6 runs (100 to 102 atoms): 478 to 1,002 s each on 16 vCPUs (AMD EPYC, Intel Xeon).", "HSE06 levels in VASP, 4 runs (100 to 102 atoms): 101 to 230 s each on 16 vCPUs (AMD EPYC, Intel Xeon).", "r²SCAN optical spectrum in VASP, 4 runs (100 to 102 atoms): 295 to 369 s each on 16 vCPUs (AMD EPYC, Intel Xeon)."]}